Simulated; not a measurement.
{"formula": "FePd2O6", "space_group": "P-31m", "property": "relaxed structure and formation energy", "method": {"name": "r²SCAN+rVV10", "program": "dft", "known_error": "On layered crystals in our tests, it missed measured formation enthalpies by 0.08 eV per atom and volumes by 1.9% on average. Its competing phases and elements may have used any of our builds. Put on one zero, their energies agreed within 0.13 meV per atom in nine of ten, but about one magnetic run in fifty ended in another state."}, "notes": ["A learned potential took the relaxation's first steps, and DFT finished it. No distortion of lower symmetry was looked for, except any that an order of spins or orbitals brings, so the crystal may be unstable against one.", "The hull is built from a list of measured and predicted phases of these elements, in the same method. Most of those were relaxed by a learned potential and then loosely by DFT, which in a few left the potential's cell as it was.", "In our tests the cohesive energies of 22 transition metals missed by 0.4 eV per atom on average, and a compound carries its elements' errors in proportion.", "Our list of phases has no other structure of this formula, so none was compared.", "Its gap is called direct or indirect in the zone of the magnetic cell, which is twice as large as the crystal's primitive cell and folds its bands.", "Without a U, the gap in r²SCAN+rVV10 of a compound with moments on an open d shell can be several times too narrow.", "r²SCAN+rVV10 can choose the wrong magnetic order, or give one to a crystal that really has none."], "structure": {"cell": {"a": 5.211, "c": 4.246}, "sites": [["Fe", "1a", 0, 0, 0], ["Pd", "2c", "1/3", "2/3", 0], ["O", "6k", 0.3254, 0, 0.2256]], "relaxed_in": "r²SCAN+rVV10", "before_relaxation": {"source": "a calculated one from the Alexandria database", "space_group": "P-31m", "cell": {"a": 5.336, "c": 4.632}, "sites": [["Fe", "1a", 0, 0, 0], ["Pd", "2c", "1/3", "2/3", 0], ["O", "6k", 0.331, 0, 0.2096]]}}, "values": {"formation_energy_eV_per_atom": -0.706, "energy_above_hull_meV_per_atom": 122, "cohesive_energy_eV_per_atom": 4.14, "band_gap_eV": 0.23, "gap_is_direct": false, "least_direct_gap_eV": 0.44, "density_g_per_cm3": 6.07, "volume_Å3_per_atom": 11.09, "magnetic_order": "antiferromagnetic", "kind_of_order_is_decided_in_this_method": true, "net_moment_μB_per_formula_unit": 0.0, "dimensions_of_bonding": 2, "is_polar": false, "nearest_neighbours_Å": {"Fe–O": 1.95, "Pd–O": 2.0}, "neighbours": {"Fe": "6 O at 1.95 Å [FeO₆ octahedron, angles 82 to 98°]", "Pd": "6 O at 2.00 Å [PdO₆ octahedron, angles 79 to 99°]", "O": "1 Fe at 1.95 Å and 2 Pd at 2.00 Å"}, "shortest_distances_of_other_pairs_Å": {"Fe–Pd": 3.01, "Pd–Pd": 3.01}, "lowest_mixture_of_other_formulas": [{"formula": "PdO2", "space_group": "Pnnm", "share_of_atoms": 0.667, "formation_energy_eV_per_atom": -0.506, "structure_is_by_analogy": true}, {"formula": "FeO2", "space_group": "P4_2/mnm", "share_of_atoms": 0.333, "formation_energy_eV_per_atom": -1.473, "structure_is_from": "our own calculations"}], "energy_above_that_mixture_meV_per_atom": 122}, "notes_on_the_results": {"notes": ["Through its 6 O, Fe shares edges with 6 Pd. Through its 6 O, Pd shares edges with 3 Fe and 3 Pd.", "The strongest bonds, judged by their lengths, form layers, and the shortest contact between those is O–O at 2.88 Å.", "The formation energy is relative to ferromagnetic bcc Fe, fcc Pd (ferromagnetic in r²SCAN+rVV10, unlike the real metal; the moments lower that metal by about 10 meV per Pd atom) and O₂ molecules.", "In its magnetic order, a distortion strains the crystal by up to 1.8% and shifts atoms by up to 0.07 Å, which is averaged out in the structure that is given. Before that averaging, Fe has 6 O (4 at 1.89 and 2 at 2.06 Å)."]}, "run_times": {"relaxation_and_ground_state": ["The learned potential PET-OMat, first guess at the structure, which DFT may not use (9 atoms): 9 s on 4 vCPUs (AMD EPYC).", "r²SCAN+rVV10 single point, 18 runs: from 7 s (9 atoms, 252 k-points, light settings) to 14 s (9 atoms, 192 k-points, spin-polarised, light settings) on 4 vCPUs (AMD EPYC), summing to 3.1 min.", "r²SCAN+rVV10 single point, 9 runs (spin-polarised, light settings): from 6 s (18 atoms, 144 k-points) to 30 s (36 atoms, 96 k-points) on 16 vCPUs (AMD EPYC), summing to 1.7 min.", "r²SCAN+rVV10 relaxation, 9 runs: from 8 s (9 atoms, 441 k-points, spin-polarised, 2 steps) to 4.1 min (36 atoms, 384 k-points, spin-polarised, 15 steps) on 16 vCPUs (AMD EPYC), summing to 7.9 min.", "r²SCAN+rVV10 single point with band energies, 3 runs (18 atoms, 768 k-points, spin-polarised): from 26 s (bands at 25 k-points) to 36 s (bands at 173 k-points) on 16 vCPUs (AMD EPYC), summing to 92 s.", "Together these used 3.2 vCPU-hours."]}}